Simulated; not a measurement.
{"formula": "Mg4NiRh5", "space_group": "P4/mmm", "property": "relaxed structure and formation energy", "method": {"name": "r²SCAN", "program": "dft", "known_error": "On magnetic metals in our tests, it missed measured formation enthalpies by 0.08 eV per atom and volumes by 2% on average. Its competing phases and elements may have used any of our builds. Put on one zero, their energies agreed within 0.13 meV per atom in nine of ten, but about one magnetic run in fifty ended in another state."}, "notes": ["A learned potential took the relaxation's first steps, and DFT finished it. No distortion of lower symmetry was looked for, except any that an order of spins or orbitals brings, so the crystal may be unstable against one.", "The hull is built from a list of measured and predicted phases of these elements, in the same method. Most of those were relaxed by a learned potential and then loosely by DFT, which in a few left the potential's cell as it was.", "In our tests the cohesive energies of 22 transition metals missed by 0.4 eV per atom on average, and a compound carries its elements' errors in proportion.", "The states at the Fermi level are averaged over about 0.1 eV.", "A label such as Mg1 counts that element's sites, in the structure's order.", "The formation energy is relative to hcp Mg, ferromagnetic fcc Ni and fcc Rh.", "Our list of phases has no other structure of this formula, so none was compared.", "r²SCAN can give a metal moments that are too large, or that the real one lacks, and can choose the wrong order."], "caution": "Some of these results are doubtful; see the notes after them.", "structure": {"cell": {"a": 3.062, "c": 15.259}, "sites": [["Mg", "2g", 0, 0, 0.1945], ["Mg", "2g", 0, 0, 0.398], ["Ni", "1a", 0, 0, 0], ["Rh", "1d", 0.5, 0.5, 0.5], ["Rh", "2h", 0.5, 0.5, 0.0891], ["Rh", "2h", 0.5, 0.5, 0.2954]], "relaxed_in": "r²SCAN", "before_relaxation": {"source": "a calculated one from the Alexandria database", "space_group": "P4/mmm", "cell": {"a": 3.098, "c": 15.388}, "sites": [["Mg", "2g", 0, 0, 0.1948], ["Mg", "2g", 0, 0, 0.3978], ["Ni", "1a", 0, 0, 0], ["Rh", "1d", 0.5, 0.5, 0.5], ["Rh", "2h", 0.5, 0.5, 0.0892], ["Rh", "2h", 0.5, 0.5, 0.2954]]}}, "values": {"formation_energy_eV_per_atom": -0.348, "energy_above_hull_meV_per_atom": 32, "cohesive_energy_eV_per_atom": 4.22, "band_gap_eV": 0.0, "states_at_fermi_level_per_eV_per_atom": 0.53, "unenhanced_sommerfeld_coefficient_mJ_per_K2_per_mol_of_atoms": 1.26, "density_g_per_cm3": 7.78, "volume_Å3_per_atom": 14.31, "magnetic_order": "ferromagnetic", "kind_of_order_is_decided_in_this_method": false, "net_moment_μB_per_formula_unit": 2.44, "dimensions_of_bonding": 3, "is_polar": false, "nearest_neighbours_Å": {"Ni–Rh": 2.56, "Mg–Rh": 2.66}, "neighbours": {"Mg1": "8 Rh (4 at 2.66 and 4 at 2.70 Å), 1 Ni at 2.97 Å and 5 Mg (4 at 3.06 and 1 at 3.10 Å)", "Mg2": "8 Rh at 2.67 Å and 6 Mg (4 at 3.06, 1 at 3.10 and 1 at 3.11 Å)", "Ni": "8 Rh at 2.56 Å and 2 Mg at 2.97 Å", "Rh1": "8 Mg at 2.67 Å and 6 Rh (4 at 3.06 and 2 at 3.12 Å)", "Rh2": "4 Ni at 2.56 Å, 4 Mg at 2.70 Å and 6 Rh (1 at 2.72, 4 at 3.06 and 1 at 3.15 Å)", "Rh3": "8 Mg (4 at 2.66 and 4 at 2.67 Å) and 6 Rh (4 at 3.06, 1 at 3.12 and 1 at 3.15 Å)"}, "shortest_distances_of_other_pairs_Å": {"Ni–Ni": 3.06}, "lowest_mixture_of_other_formulas": [{"formula": "MgRh", "space_group": "Pm-3m", "share_of_atoms": 0.7, "formation_energy_eV_per_atom": -0.467, "structure_is_from": "the Materials Project"}, {"formula": "MgRh3", "space_group": "Imm2", "share_of_atoms": 0.2, "formation_energy_eV_per_atom": -0.267, "structure_is_from": "the Materials Project"}, {"formula": "Ni", "share_of_atoms": 0.1}], "energy_above_that_mixture_meV_per_atom": 32}, "notes_on_the_results": {"notes": ["The magnetic order is undecided, since the lowest states are too close to rank with confidence."]}, "run_times": {"relaxation_and_ground_state": ["The learned potential PET-OMat, first guess at the structure, which DFT may not use (10 atoms): 12 s on 4 vCPUs (AMD EPYC).", "r²SCAN single point, 6 runs (10 atoms): from 11 s (256 k-points, light settings) to 24 s (256 k-points, spin-polarised, light settings) on 4 vCPUs (AMD EPYC), summing to 1.7 min.", "r²SCAN single point, 13 runs (spin-polarised): from 11 s (20 atoms, 128 k-points, light settings) to 58 s (40 atoms, 100 k-points, light settings) on 16 vCPUs (AMD EPYC), summing to 4.9 min.", "r²SCAN relaxation, 3 runs (spin-polarised): from 13 s (10 atoms, 288 k-points, 5 steps) to 60 s (20 atoms, 338 k-points, 5 steps) on 16 vCPUs (AMD EPYC), summing to 89 s.", "r²SCAN single point with band energies (10 atoms, 676 k-points, bands at 162 k-points, spin-polarised): 17 s on 16 vCPUs (AMD EPYC).", "Together these used 1.9 vCPU-hours."]}}